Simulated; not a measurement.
{"material": "Nb(110) on LaOBr(001) (matlockite structure)", "family": "metal films on oxides and halides", "design": {"metal": "Nb(110)", "substrate": "LaOBr(001)"}, "interface": "Nb(110) on LaOBr(001) (matlockite structure)", "metal_structure": "bcc", "model": "A clean film on a clean face, at 0 K. It is strained to a common cell with at least six of its atoms to a layer, and never to a smaller one or a multiple of that, even where the two lattices match, so it usually meets the face at many different sites. The work of adhesion is the work to part them, or twice the metal's surface energy if that is less. The contact angle follows from it by the Young–Dupré equation.", "method": "r²SCAN+rVV10 with PAW at 450 eV, in the DFT code. The learned potential PET-MAD searched for the face's reconstruction and the film's placing, and DFT relaxed the lowest that it found, with the ceramic's lower half held and the film's outer layers rigid. There is no dipole correction. Each material's crystal and surface energy, and an insulator's band edges, were calculated once beforehand, and aren't among this design's timed runs.", "check_against_measurements": {"summary": "The work of adhesion was compared with published wetting, mostly read at second hand (Harding 1970, Ogino 1973, Li 1992, Gladkikh 2015, and others). Nearly all is of liquid drops, whose works were divided by 0.78, the median ratio of the liquids' measured tensions to the calculated surface energies. On 46 pairs, changes were 0.73 J/m² off, against 0.84 for predicting none, but changes of substrate alone were no better than predicting none, and Fe, Co and Ni on silica came out about 1 J/m² too low. So the least change is supported only for a change of metal. A single contact angle, fitted to all pairs, does better, at 0.60. Pairs that reacted in the laboratory were left out, though some are allowed here, such as Ti on MgO. The angle was not scored, and the height and the barrier are unchecked. Three pairs that were found later, on Y₂O₃ and BaTiO₃, were missed by 0.4 to 0.6 J/m², and leave those figures nearly as they are. Only 16 of the listed crystals were compared, so the rest are unchecked, as are films of Sb, Bi and compounds.", "properties": {"work of adhesion": {"bar": "missed, with an error in a change of 0.73 J/m² where at most 0.45 was allowed, and 73% of signs right where 80% were needed", "least_change_taken_as_resolved": "0.8 J/m²"}}, "failed": {"a work of adhesion's change between two substrates": "an error in a change of 0.68 J/m², against a bar of 0.45 and 0.60 for predicting no change"}}, "work_of_adhesion_J_per_m2": 0.57, "work_to_part_J_per_m2": 0.57, "work_to_part_before_sides_relax_J_per_m2": 0.67, "work_to_part_by_PET_MAD_J_per_m2": 0.31, "given_back_as_sides_relax_J_per_m2": {"film": 0.03, "ceramic": 0.07}, "contact_angle_degrees": 140, "metal_surface_energy_J_per_m2": 2.48, "ceramic_surface_energy_mean_of_both_faces_J_per_m2": 0.23, "first_layer_above_highest_ceramic_atom_angstrom": 2.3, "first_layer_to_nearest_ceramic_atom": {"Nb–Br": {"least_angstrom": 2.72, "mean_angstrom": 2.93, "film_atoms": 9, "film_atoms_near_the_least": 6, "near_means_within_angstrom": 0.35}, "Nb–La": {"least_angstrom": 4.15, "mean_angstrom": 4.35, "film_atoms": 9, "film_atoms_near_the_least": 7, "near_means_within_angstrom": 0.35}, "Nb–O": {"least_angstrom": 5.13, "mean_angstrom": 5.32, "film_atoms": 9, "film_atoms_near_the_least": 9, "near_means_within_angstrom": 0.35}}, "in_the_top_angstrom_of_a_cell_of_the_bare_face": "1 Br", "area_angstrom2": 68.7, "film_principal_strains": [0.0266, -0.0321], "angle_as_laid_between_film_shortest_in_plane_bond_and_face_shortest_repeat_degrees": 0.0, "k_mesh": [3, 3, 1], "electron_barrier_with_HSE06_edges_eV": 1.15, "ceramic_HSE06_gap_on_its_mesh_eV": 5.18, "barrier_range_over_the_middle_atoms_eV": 0.17, "barrier_definition": "The bulk's HSE06 conduction edge, lined up on the electrostatic potential at the slab's middle atoms, less the slab's r²SCAN+rVV10 Fermi level. The range is the span of those atoms' line-ups. That span is between single sites of a thin, relaxed slab, and isn't the mean's error. In 173 test designs the innermost atoms alone moved the mean by at most about 0.25 eV.", "bulk_HSE06_and_r2SCAN_edges_seconds_on_16_CPUs": 27, "crystals": ["LaOBr is indexed in P4/nmm, with a = 4.143 Å, c = 7.410 Å, as DFT relaxed it. It started from the Crystallography Open Database's entry 1530049, which PET-MAD relaxed first."], "structure_relaxed_by_PET_MAD": {"cell_angstrom": [[8.287, 0.0, 0.0], [0.0, 8.287, 0.0], [0.0, 0.0, 33.526]], "elements": ["Br", "Br", "Br", "Br", "La", "La", "La", "La", "O", "O", "O", "O", "O", "O", "O", "O", "La", "La", "La", "La", "Br", "Br", "Br", "Br", "Br", "Br", "Br", "Br", "La", "La", "La", "La", "O", "O", "O", "O", "O", "O", "O", "O", "La", "La", "La", "La", "Br", "Br", "Br", "Br", "Nb", "Nb", "Nb", "Nb", "Nb", "Nb", "Nb", "Nb", "Nb", "Nb", "Nb", "Nb", "Nb", "Nb", "Nb", "Nb", "Nb", "Nb", "Nb", "Nb", "Nb", "Nb", "Nb", "Nb", "Nb", "Nb", "Nb", "Nb", "Nb", "Nb", "Nb", "Nb", "Nb", "Nb", "Nb", "Nb"], "positions_angstrom": [[2.07, 8.285, 5.5], [2.07, 4.141, 5.5], [6.214, 8.285, 5.5], [6.214, 4.141, 5.5], [8.285, 2.07, 7.087], [8.285, 6.213, 7.087], [4.141, 2.07, 7.087], [4.141, 6.213, 7.087], [8.285, 8.285, 8.278], [8.285, 4.142, 8.278], [4.141, 8.285, 8.278], [4.141, 4.142, 8.278], [2.07, 2.07, 8.278], [2.07, 6.214, 8.278], [6.213, 2.07, 8.278], [6.213, 6.214, 8.278], [2.07, 8.285, 9.472], [2.07, 4.142, 9.472], [6.213, 8.285, 9.472], [6.213, 4.142, 9.472], [0.0, 2.072, 10.97], [0.0, 6.215, 10.97], [4.143, 2.072, 10.97], [4.143, 6.215, 10.97], [2.08, -0.009, 13.081], [2.073, 4.141, 13.086], [6.237, -0.002, 13.081], [6.244, 4.136, 13.085], [8.313, 2.05, 14.512], [8.302, 6.225, 14.514], [4.163, 2.065, 14.489], [4.168, 6.21, 14.487], [8.312, 8.282, 15.826], [8.312, 4.137, 15.791], [4.17, 8.278, 15.751], [4.17, 4.138, 15.712], [2.091, 2.053, 15.751], [2.082, 6.216, 15.767], [6.259, 2.056, 15.768], [6.246, 6.219, 15.756], [2.127, 8.271, 16.926], [2.103, 4.137, 16.885], [6.21, 8.29, 16.931], [6.234, 4.138, 16.889], [8.628, 2.018, 18.757], [8.05, 6.262, 18.737], [4.164, 2.158, 18.352], [4.176, 6.088, 18.383], [9.746, 6.064, 20.963], [6.888, 4.951, 21.077], [12.499, 4.181, 20.832], [9.808, 8.794, 21.048], [6.914, 7.84, 21.046], [12.473, 6.973, 20.923], [9.827, 3.388, 21.083], [6.957, 10.566, 20.965], [12.534, 9.664, 20.913], [11.169, 5.099, 23.3], [8.369, 4.161, 23.304], [5.57, 3.229, 23.304], [11.137, 7.855, 23.325], [8.369, 6.925, 23.285], [5.593, 5.983, 23.301], [11.147, 10.631, 23.303], [8.37, 9.685, 23.289], [5.603, 8.76, 23.324], [9.758, 6.0, 25.696], [6.996, 5.079, 25.696], [12.52, 4.158, 25.696], [9.758, 8.762, 25.696], [6.996, 7.841, 25.696], [12.52, 6.921, 25.696], [9.758, 3.238, 25.696], [6.996, 10.604, 25.696], [12.52, 9.683, 25.696], [11.139, 5.079, 28.026], [8.377, 4.158, 28.026], [5.615, 3.238, 28.026], [11.139, 7.841, 28.026], [8.377, 6.921, 28.026], [5.615, 6.0, 28.026], [11.139, 10.604, 28.026], [8.377, 9.683, 28.026], [5.615, 8.762, 28.026]]}, "structure_relaxed_by_DFT": {"cell_angstrom": [[8.287, 0.0, 0.0], [0.0, 8.287, 0.0], [0.0, 0.0, 33.526]], "elements": ["Br", "Br", "Br", "Br", "La", "La", "La", "La", "O", "O", "O", "O", "O", "O", "O", "O", "La", "La", "La", "La", "Br", "Br", "Br", "Br", "Br", "Br", "Br", "Br", "La", "La", "La", "La", "O", "O", "O", "O", "O", "O", "O", "O", "La", "La", "La", "La", "Br", "Br", "Br", "Br", "Nb", "Nb", "Nb", "Nb", "Nb", "Nb", "Nb", "Nb", "Nb", "Nb", "Nb", "Nb", "Nb", "Nb", "Nb", "Nb", "Nb", "Nb", "Nb", "Nb", "Nb", "Nb", "Nb", "Nb", "Nb", "Nb", "Nb", "Nb", "Nb", "Nb", "Nb", "Nb", "Nb", "Nb", "Nb", "Nb"], "positions_angstrom": [[2.07, 8.285, 5.5], [2.07, 4.141, 5.5], [6.214, 8.285, 5.5], [6.214, 4.141, 5.5], [8.285, 2.07, 7.087], [8.285, 6.213, 7.087], [4.141, 2.07, 7.087], [4.141, 6.213, 7.087], [8.285, 8.285, 8.278], [8.285, 4.142, 8.278], [4.141, 8.285, 8.278], [4.141, 4.142, 8.278], [2.07, 2.07, 8.278], [2.07, 6.214, 8.278], [6.213, 2.07, 8.278], [6.213, 6.214, 8.278], [2.07, 8.285, 9.472], [2.07, 4.142, 9.472], [6.213, 8.285, 9.472], [6.213, 4.142, 9.472], [0.0, 2.072, 10.97], [0.0, 6.215, 10.97], [4.143, 2.072, 10.97], [4.143, 6.215, 10.97], [2.082, -0.008, 13.077], [2.079, 4.14, 13.078], [6.235, -0.003, 13.077], [6.237, 4.136, 13.078], [8.314, 2.056, 14.577], [8.304, 6.215, 14.579], [4.164, 2.065, 14.576], [4.17, 6.205, 14.572], [8.31, 8.279, 15.825], [8.309, 4.133, 15.808], [4.168, 8.276, 15.768], [4.168, 4.137, 15.747], [2.082, 2.055, 15.768], [2.073, 6.211, 15.784], [6.265, 2.059, 15.79], [6.253, 6.214, 15.774], [2.111, 8.266, 16.982], [2.092, 4.14, 16.969], [6.226, 8.289, 16.986], [6.244, 4.13, 16.975], [8.524, 2.018, 18.669], [8.158, 6.249, 18.64], [4.15, 2.138, 18.306], [4.183, 6.117, 18.331], [9.769, 6.012, 20.934], [6.957, 5.017, 21.01], [12.495, 4.174, 20.876], [9.763, 8.766, 21.054], [6.943, 7.862, 21.05], [12.512, 6.962, 20.931], [9.744, 3.326, 21.026], [6.929, 10.625, 20.937], [12.488, 9.678, 20.924], [11.162, 5.114, 23.265], [8.356, 4.172, 23.266], [5.551, 3.23, 23.267], [11.138, 7.851, 23.279], [8.374, 6.926, 23.25], [5.597, 5.997, 23.247], [11.12, 10.63, 23.25], [8.344, 9.701, 23.252], [5.588, 8.778, 23.277], [9.745, 6.01, 25.612], [6.983, 5.089, 25.612], [12.507, 4.168, 25.612], [9.745, 8.772, 25.612], [6.983, 7.852, 25.612], [12.507, 6.931, 25.612], [9.745, 3.248, 25.612], [6.983, 10.614, 25.612], [12.507, 9.693, 25.612], [11.126, 5.089, 27.943], [8.364, 4.168, 27.943], [5.602, 3.248, 27.943], [11.126, 7.852, 27.943], [8.364, 6.931, 27.943], [5.602, 6.01, 27.943], [11.126, 10.614, 27.943], [8.364, 9.693, 27.943], [5.602, 8.772, 27.943]]}, "notes_on_the_results": {"warnings": ["The ceramic itself would cleave for less than the work of adhesion, at 0.47 J/m²."]}, "run_times": ["search of a film's placings with PET-MAD (84 atoms): 37 s on 16 vCPUs (AMD EPYC).", "r²SCAN+rVV10 relaxation of a slab, 5 runs (36 to 84 atoms): 38 to 170 s each on 16 vCPUs (AMD EPYC, Intel Xeon).", "r²SCAN+rVV10 levels of a slab (84 atoms): 69 s on 16 vCPUs (AMD EPYC)."]}